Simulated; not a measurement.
{"material": "amorphous Ta₀.₈Y₀.₂O₂.₃ on 4H-SiC", "family": "amorphous insulators on GaN and silicon carbide", "design": {"channel": "4H-SiC", "host": "Ta", "guest": "Y", "share": 0.2, "nitrogen": 0}, "what": "one periodic stack of amorphous Ta₀.₈Y₀.₂O₂.₃ and 4H-SiC(0001), with two interfaces", "formula": "Ta24Y6C120H24O81Si120", "method": "Quenched from the melt with the learned potential PET-MAD, and partly relaxed in r²SCAN with the channel's inner planes held. The barriers use this stack's line-up, HSE06 edges for the channel, and dielectric-dependent PBE0 edges for the vibrating glass. The channel is two mirrored halves, whose backs are capped with hydrogen and face each other across a gap.", "check_against_measurements": {"summary": "Barriers for holes were compared with 18 photoemission values from three groups, mostly of simple oxides on GaN. A change of insulator within one group's values was 0.63 eV off, against 1.03 eV for predicting no change, but among the metal oxides alone it was hardly better than predicting no change. Barriers for electrons failed the same check (1.6 eV off, no better than no change), and oxynitrides, the interface's own dipole and the other properties are unchecked.", "properties": {"barrier for holes": {"bar": "missed, with an error in a change of 0.63 eV, where 0.5 was allowed and predicting no change gives 1.03", "least_change_taken_as_resolved": "0.65 eV"}}, "failed": {"barrier for electrons": "an error in a change of 1.63 eV, against a bar of 0.50 and 1.60 for predicting no change"}}, "known_limit": "Against 12 measured cases on GaN and SiC, ten of this method's conduction edges were within about 0.8 eV, as often high as low. MgO's was about 3 eV too low, and that of an oxide of Al and Ti 1.5 eV too high. So a change in the barrier for electrons between insulators was no better than predicting none.", "caveats": ["By our own rule, a cell is partly crystallised if its cations' strongest Bragg peak is over half a perfect crystal's. Glassy ones have 0.15 to 0.4 of it, and some lie between.", "The hybrid's gaps of these glasses can miss those of real films by about 2 eV either way. Silica's is 9.9 eV against a measured 8.9 (Afanas'ev and Stesmans, 2000), and MgO's barriers on GaN are 2.3 eV for holes and 0.1 for electrons, against a measured 1.2 and 2.8 (Supardan and colleagues, 2019)."], "quench_ps": 13.8, "partly_crystallised": false, "strongest_bragg_peak_of_the_cations": 0.218, "barriers_ev": {"electrons": -0.129, "holes": 2.562}, "r2scan_gap_at_one_k_point_ev": 2.09, "largest_force_left_ev_angstrom": 0.75, "structure_from_learned_potential": {"lattice_angstrom": [[9.228, 5.328, 0.0], [-9.228, 5.328, 0.0], [0.0, 0.0, 46.496]], "sites_fractional": [["Si", 0.0025, 0.5073, 0.5893], ["Si", 0.167, 0.8349, 0.5902], ["Si", 0.0068, 0.0091, 0.5917], ["Si", 0.1665, 0.3377, 0.5902], ["Si", 0.3347, 0.6725, 0.589], ["Si", 0.339, 0.1715, 0.5892], ["Si", 0.5, 0.5061, 0.5904], ["Si", 0.6699, 0.8385, 0.588], ["Si", 0.5037, 0.0046, 0.5886], ["Si", 0.6702, 0.339, 0.5896], ["Si", 0.8386, 0.675, 0.5906], ["Si", 0.834, 0.1706, 0.5893], ["C", 0.1676, 0.671, 0.5753], ["C", 0.3346, 0.0017, 0.5763], ["C", 0.1711, 0.1723, 0.5767], ["C", 0.3336, 0.5033, 0.576], ["C", 0.5027, 0.8383, 0.5752], ["C", 0.5036, 0.3399, 0.5763], ["C", 0.6688, 0.6701, 0.5764], ["C", 0.8389, 0.0057, 0.5762], ["C", 0.6685, 0.1719, 0.5753], ["C", 0.8351, 0.5057, 0.5762], ["C", 0.0037, 0.841, 0.5768], ["C", 0.0004, 0.3378, 0.5762], ["Si", 0.1665, 0.6673, 0.5352], ["Si", 0.3331, 0.9998, 0.5355], ["Si", 0.1672, 0.1674, 0.5358], ["Si", 0.3332, 0.5001, 0.5356], ["Si", 0.5002, 0.8341, 0.535], ["Si", 0.5006, 0.3347, 0.5356], ["Si", 0.6669, 0.6668, 0.5356], ["Si", 0.8349, 0.0011, 0.5355], ["Si", 0.6671, 0.1677, 0.5351], ["Si", 0.8334, 0.5009, 0.5356], ["Si", 0.0005, 0.8349, 0.5359], ["Si", 0.0001, 0.3342, 0.5356], ["C", 0.1667, 0.5, 0.5218], ["C", 0.3333, 0.8333, 0.5218], ["C", 0.1667, 1.0, 0.5218], ["C", 0.3333, 0.3333, 0.5218], ["C", 0.5, 0.6667, 0.5218], ["C", 0.5, 0.1667, 0.5218], ["C", 0.6667, 0.5, 0.5218], ["C", 0.8333, 0.8333, 0.5218], ["C", 0.6667, 1.0, 0.5218], ["C", 0.8333, 0.3333, 0.5218], ["C", 0.0, 0.6667, 0.5218], ["C", 0.0, 0.1667, 0.5218], ["Si", 0.1667, 0.5, 0.4811], ["Si", 0.3333, 0.8333, 0.4811], ["Si", 0.1667, 1.0, 0.4811], ["Si", 0.3333, 0.3333, 0.4811], ["Si", 0.5, 0.6667, 0.4811], ["Si", 0.5, 0.1667, 0.4811], ["Si", 0.6667, 0.5, 0.4811], ["Si", 0.8333, 0.8333, 0.4811], ["Si", 0.6667, 1.0, 0.4811], ["Si", 0.8333, 0.3333, 0.4811], ["Si", 0.0, 0.6667, 0.4811], ["Si", 0.0, 0.1667, 0.4811], ["C", 0.1667, 0.6667, 0.4675], ["C", 0.3333, 0.0, 0.4675], ["C", 0.1667, 0.1667, 0.4675], ["C", 0.3333, 0.5, 0.4675], ["C", 0.5, 0.8333, 0.4675], ["C", 0.5, 0.3333, 0.4675], ["C", 0.6667, 0.6667, 0.4675], ["C", 0.8333, 0.0, 0.4675], ["C", 0.6667, 0.1667, 0.4675], ["C", 0.8333, 0.5, 0.4675], ["C", 0.0, 0.8333, 0.4675], ["C", 0.0, 0.3333, 0.4675], ["Si", 0.1667, 0.6667, 0.4269], ["Si", 0.3333, 0.0, 0.4269], ["Si", 0.1667, 0.1667, 0.4269], ["Si", 0.3333, 0.5, 0.4269], ["Si", 0.5, 0.8333, 0.4269], ["Si", 0.5, 0.3333, 0.4269], ["Si", 0.6667, 0.6667, 0.4269], ["Si", 0.8333, 0.0, 0.4269], ["Si", 0.6667, 0.1667, 0.4269], ["Si", 0.8333, 0.5, 0.4269], ["Si", 0.0, 0.8333, 0.4269], ["Si", 0.0, 0.3333, 0.4269], ["C", 1.0, 0.5, 0.4135], ["C", 0.1667, 0.8333, 0.4135], ["C", 0.0, 0.0, 0.4135], ["C", 0.1667, 0.3333, 0.4135], ["C", 0.3333, 0.6667, 0.4135], ["C", 0.3333, 0.1667, 0.4135], ["C", 0.5, 0.5, 0.4135], ["C", 0.6667, 0.8333, 0.4135], ["C", 0.5, 1.0, 0.4135], ["C", 0.6667, 0.3333, 0.4135], ["C", 0.8333, 0.6667, 0.4135], ["C", 0.8333, 0.1667, 0.4135], ["Si", 1.0, 0.5, 0.3728], ["Si", 0.1667, 0.8333, 0.3728], ["Si", 0.0, 0.0, 0.3728], ["Si", 0.1667, 0.3333, 0.3728], ["Si", 0.3333, 0.6667, 0.3728], ["Si", 0.3333, 0.1667, 0.3728], ["Si", 0.5, 0.5, 0.3728], ["Si", 0.6667, 0.8333, 0.3728], ["Si", 0.5, 1.0, 0.3728], ["Si", 0.6667, 0.3333, 0.3728], ["Si", 0.8333, 0.6667, 0.3728], ["Si", 0.8333, 0.1667, 0.3728], ["C", 0.1667, 0.6667, 0.3592], ["C", 0.3333, 0.0, 0.3592], ["C", 0.1667, 0.1667, 0.3592], ["C", 0.3333, 0.5, 0.3592], ["C", 0.5, 0.8333, 0.3592], ["C", 0.5, 0.3333, 0.3592], ["C", 0.6667, 0.6667, 0.3592], ["C", 0.8333, 0.0, 0.3592], ["C", 0.6667, 0.1667, 0.3592], ["C", 0.8333, 0.5, 0.3592], ["C", 0.0, 0.8333, 0.3592], ["C", 0.0, 0.3333, 0.3592], ["H", 0.1667, 0.6667, 0.3362], ["H", 0.3333, 0.0, 0.3362], ["H", 0.1667, 0.1667, 0.3362], ["H", 0.3333, 0.5, 0.3362], ["H", 0.5, 0.8333, 0.3362], ["H", 0.5, 0.3333, 0.3362], ["H", 0.6667, 0.6667, 0.3362], ["H", 0.8333, 0.0, 0.3362], ["H", 0.6667, 0.1667, 0.3362], ["H", 0.8333, 0.5, 0.3362], ["H", 0.0, 0.8333, 0.3362], ["H", 0.0, 0.3333, 0.3362], ["Si", 0.9968, 0.4985, 0.0009], ["Si", 0.166, 0.8335, 0.0009], ["Si", 0.0005, 0.001, 0.9995], ["Si", 0.1689, 0.3382, 0.0026], ["Si", 0.3321, 0.6679, 0.0014], ["Si", 0.333, 0.1664, 0.0019], ["Si", 0.4963, 0.4975, 0.9991], ["Si", 0.6601, 0.8284, 0.9989], ["Si", 0.5016, 0.0005, 0.9999], ["Si", 0.6596, 0.3367, 0.998], ["Si", 0.8338, 0.6672, 0.9999], ["Si", 0.8412, 0.1674, 0.9972], ["C", 0.1639, 0.666, 0.0139], ["C", 0.3336, 0.9988, 0.0135], ["C", 0.1653, 0.1671, 0.0141], ["C", 0.3355, 0.503, 0.0144], ["C", 0.4987, 0.8347, 0.0142], ["C", 0.4973, 0.3342, 0.0144], ["C", 0.665, 0.6638, 0.0126], ["C", 0.8311, 0.9973, 0.0122], ["C", 0.6704, 0.1705, 0.0107], ["C", 0.83, 0.4988, 0.0131], ["C", 0.0001, 0.8352, 0.0134], ["C", 0.9994, 0.3343, 0.0139], ["Si", 0.1661, 0.6665, 0.0544], ["Si", 0.3335, 0.9995, 0.0543], ["Si", 0.1662, 0.1665, 0.0545], ["Si", 0.3344, 0.5007, 0.0546], ["Si", 0.5001, 0.8339, 0.0543], ["Si", 0.5001, 0.3342, 0.0543], ["Si", 0.6662, 0.6659, 0.0536], ["Si", 0.8326, 0.9994, 0.0533], ["Si", 0.668, 0.1678, 0.0529], ["Si", 0.8321, 0.4993, 0.0538], ["Si", 0.9997, 0.8338, 0.0541], ["Si", 0.9992, 0.3332, 0.0543], ["C", 0.1667, 0.5, 0.0676], ["C", 0.3333, 0.8333, 0.0676], ["C", 0.1667, 1.0, 0.0676], ["C", 0.3333, 0.3333, 0.0676], ["C", 0.5, 0.6667, 0.0676], ["C", 0.5, 0.1667, 0.0676], ["C", 0.6667, 0.5, 0.0676], ["C", 0.8333, 0.8333, 0.0676], ["C", 0.6667, 1.0, 0.0676], ["C", 0.8333, 0.3333, 0.0676], ["C", 0.0, 0.6667, 0.0676], ["C", 0.0, 0.1667, 0.0676], ["Si", 0.1667, 0.5, 0.1083], ["Si", 0.3333, 0.8333, 0.1083], ["Si", 0.1667, 1.0, 0.1083], ["Si", 0.3333, 0.3333, 0.1083], ["Si", 0.5, 0.6667, 0.1083], ["Si", 0.5, 0.1667, 0.1083], ["Si", 0.6667, 0.5, 0.1083], ["Si", 0.8333, 0.8333, 0.1083], ["Si", 0.6667, 1.0, 0.1083], ["Si", 0.8333, 0.3333, 0.1083], ["Si", 0.0, 0.6667, 0.1083], ["Si", 0.0, 0.1667, 0.1083], ["C", 0.1667, 0.6667, 0.1219], ["C", 0.3333, 0.0, 0.1219], ["C", 0.1667, 0.1667, 0.1219], ["C", 0.3333, 0.5, 0.1219], ["C", 0.5, 0.8333, 0.1219], ["C", 0.5, 0.3333, 0.1219], ["C", 0.6667, 0.6667, 0.1219], ["C", 0.8333, 0.0, 0.1219], ["C", 0.6667, 0.1667, 0.1219], ["C", 0.8333, 0.5, 0.1219], ["C", 0.0, 0.8333, 0.1219], ["C", 0.0, 0.3333, 0.1219], ["Si", 0.1667, 0.6667, 0.1625], ["Si", 0.3333, 0.0, 0.1625], ["Si", 0.1667, 0.1667, 0.1625], ["Si", 0.3333, 0.5, 0.1625], ["Si", 0.5, 0.8333, 0.1625], ["Si", 0.5, 0.3333, 0.1625], ["Si", 0.6667, 0.6667, 0.1625], ["Si", 0.8333, 0.0, 0.1625], ["Si", 0.6667, 0.1667, 0.1625], ["Si", 0.8333, 0.5, 0.1625], ["Si", 0.0, 0.8333, 0.1625], ["Si", 0.0, 0.3333, 0.1625], ["C", 1.0, 0.5, 0.1759], ["C", 0.1667, 0.8333, 0.1759], ["C", 0.0, 0.0, 0.1759], ["C", 0.1667, 0.3333, 0.1759], ["C", 0.3333, 0.6667, 0.1759], ["C", 0.3333, 0.1667, 0.1759], ["C", 0.5, 0.5, 0.1759], ["C", 0.6667, 0.8333, 0.1759], ["C", 0.5, 1.0, 0.1759], ["C", 0.6667, 0.3333, 0.1759], ["C", 0.8333, 0.6667, 0.1759], ["C", 0.8333, 0.1667, 0.1759], ["Si", 1.0, 0.5, 0.2166], ["Si", 0.1667, 0.8333, 0.2166], ["Si", 0.0, 0.0, 0.2166], ["Si", 0.1667, 0.3333, 0.2166], ["Si", 0.3333, 0.6667, 0.2166], ["Si", 0.3333, 0.1667, 0.2166], ["Si", 0.5, 0.5, 0.2166], ["Si", 0.6667, 0.8333, 0.2166], ["Si", 0.5, 1.0, 0.2166], ["Si", 0.6667, 0.3333, 0.2166], ["Si", 0.8333, 0.6667, 0.2166], ["Si", 0.8333, 0.1667, 0.2166], ["C", 0.1667, 0.6667, 0.2302], ["C", 0.3333, 0.0, 0.2302], ["C", 0.1667, 0.1667, 0.2302], ["C", 0.3333, 0.5, 0.2302], ["C", 0.5, 0.8333, 0.2302], ["C", 0.5, 0.3333, 0.2302], ["C", 0.6667, 0.6667, 0.2302], ["C", 0.8333, 0.0, 0.2302], ["C", 0.6667, 0.1667, 0.2302], ["C", 0.8333, 0.5, 0.2302], ["C", 0.0, 0.8333, 0.2302], ["C", 0.0, 0.3333, 0.2302], ["H", 0.1667, 0.6667, 0.2532], ["H", 0.3333, 0.0, 0.2532], ["H", 0.1667, 0.1667, 0.2532], ["H", 0.3333, 0.5, 0.2532], ["H", 0.5, 0.8333, 0.2532], ["H", 0.5, 0.3333, 0.2532], ["H", 0.6667, 0.6667, 0.2532], ["H", 0.8333, 0.0, 0.2532], ["H", 0.6667, 0.1667, 0.2532], ["H", 0.8333, 0.5, 0.2532], ["H", 0.0, 0.8333, 0.2532], ["H", 0.0, 0.3333, 0.2532], ["O", 0.1562, 0.5901, 0.745], ["O", 0.1142, 0.8145, 0.6886], ["Ta", 0.1146, 0.4626, 0.7137], ["Ta", 0.2886, 0.9395, 0.7107], ["O", 0.38, 0.1473, 0.7869], ["Ta", 0.7809, 0.7351, 0.8942], ["O", 0.4758, 0.4851, 0.9629], ["O", 0.9985, 0.2362, 0.9072], ["O", 0.5241, 0.7361, 0.8125], ["O", 0.1351, 0.6662, 0.9135], ["O", 0.1178, 0.7351, 0.8021], ["Y", 0.4004, 0.3508, 0.71], ["O", 0.8771, 0.9393, 0.8941], ["O", 0.824, 0.166, 0.6244], ["O", 0.9097, 0.5235, 0.7627], ["O", 0.4045, 0.9068, 0.7987], ["O", 0.52, 0.0181, 0.6241], ["O", 0.6569, 0.149, 0.6693], ["O", 0.6714, 0.8517, 0.6229], ["Ta", 0.8417, 0.0968, 0.8799], ["O", 0.8275, 0.0297, 0.6705], ["O", 0.8571, 0.6716, 0.965], ["O", 0.7002, 0.0856, 0.9048], ["O", 0.4044, 0.8549, 0.7179], ["O", 0.8839, 0.1739, 0.9633], ["Ta", 0.0759, 0.1594, 0.6611], ["O", 0.3338, 0.677, 0.6232], ["Ta", 0.2523, 0.9352, 0.7888], ["Ta", 0.0796, 0.5656, 0.7842], ["Y", 0.1787, 0.4241, 0.8779], ["O", 0.6601, 0.3651, 0.8464], ["O", 0.3415, 0.168, 0.9672], ["O", 0.8481, 0.6835, 0.6254], ["Ta", 0.4609, 0.6602, 0.938], ["O", 0.9931, 0.5085, 0.9649], ["O", 0.3486, 0.128, 0.7215], ["O", 0.9029, 0.6759, 0.9094], ["Ta", 0.0544, 0.6865, 0.6566], ["Ta", 0.5202, 0.7485, 0.7127], ["O", 0.2715, 0.2924, 0.67], ["O", 0.5455, 0.336, 0.6755], ["O", 0.8935, 0.3989, 0.71], ["Y", 0.8647, 0.347, 0.6572], ["O", 0.683, 0.627, 0.8614], ["Ta", 0.2196, 0.7811, 0.8797], ["Ta", 0.5148, 0.4265, 0.8601], ["O", 0.5259, 0.4719, 0.8067], ["O", 0.3119, 0.5288, 0.7039], ["Ta", 0.5144, 0.0088, 0.9243], ["O", 0.1566, 0.82, 0.6254], ["Ta", 0.7654, 0.2995, 0.8265], ["O", 0.5073, 0.4067, 0.8993], ["O", 0.4976, 0.5149, 0.6259], ["O", 0.4764, 0.68, 0.7538], ["Ta", 0.5117, 0.3342, 0.7783], ["Ta", 0.4555, 0.3044, 0.9381], ["Ta", 0.4253, 0.5719, 0.7866], ["O", 0.6371, 0.6734, 0.9194], ["Y", 0.3124, 0.5213, 0.6532], ["O", 0.3315, 0.9325, 0.9077], ["Ta", 0.0114, 0.6661, 0.9435], ["O", 0.3313, 0.662, 0.9665], ["O", 0.6003, 0.3655, 0.7392], ["O", 0.2007, 0.8901, 0.7516], ["O", 0.5675, 0.6067, 0.6946], ["O", 0.0771, 0.3022, 0.7345], ["O", 0.6273, 0.8023, 0.9652], ["O", 0.4055, 0.8732, 0.8577], ["O", 0.8676, 0.5574, 0.6702], ["O", 0.49, 0.82, 0.9161], ["O", 0.3677, 0.0168, 0.6731], ["Ta", 0.1686, 0.0672, 0.8508], ["O", 0.3653, 0.461, 0.8529], ["O", 0.0605, 0.1558, 0.8583], ["O", 0.5259, 0.8186, 0.6729], ["O", 0.6696, 0.3353, 0.6254], ["O", 0.7609, 0.1795, 0.7477], ["O", 0.2442, 0.2291, 0.9245], ["O", 0.5023, 0.9988, 0.9643], ["O", 0.3949, 0.4061, 0.7596], ["O", 0.6865, 0.3328, 0.7884], ["O", 0.8649, 0.2588, 0.8573], ["O", 0.1212, 0.8822, 0.8673], ["O", 0.3597, 0.2049, 0.8534], ["O", 0.1546, 0.8206, 0.965], ["Ta", 0.0654, 0.1915, 0.9423], ["Y", 0.6734, 0.564, 0.6573], ["O", 0.3622, 0.1712, 0.624], ["O", 0.321, 0.5255, 0.9136], ["O", 0.1402, 0.0001, 0.8132], ["O", 0.7039, 0.9529, 0.8535], ["O", 0.1686, 0.609, 0.8608], ["Ta", 0.5386, 0.9048, 0.8292], ["Ta", 0.4974, 0.1745, 0.6518], ["Ta", 0.6592, 0.9779, 0.6506], ["O", 0.6292, 0.35, 0.9638], ["O", 0.0001, 0.5173, 0.6245], ["O", 0.1574, 0.3372, 0.6252], ["O", 0.0221, 0.295, 0.6788], ["O", 0.025, 0.0323, 0.627], ["Ta", 0.7754, 0.3544, 0.7431], ["O", 0.516, 0.1894, 0.9194], ["O", 0.7003, 0.8835, 0.7233], ["O", 0.0528, 0.0634, 0.6948], ["Y", 0.8835, 0.1024, 0.7164], ["O", 0.1335, 0.5784, 0.6737], ["O", 0.9527, 0.4177, 0.8096], ["O", 0.0183, 0.0191, 0.9638], ["O", 0.2374, 0.5256, 0.7946], ["O", 0.6535, 0.1043, 0.8174], ["O", 0.171, 0.3447, 0.9673]]}, "structure_after_r2scan": {"lattice_angstrom": [[9.228, 5.328, 0.0], [-9.228, 5.328, 0.0], [0.0, 0.0, 46.496]], "sites_fractional": [["Si", 0.0012, 0.5051, 0.5889], ["Si", 0.1649, 0.8322, 0.59], ["Si", 0.0046, 0.005, 0.591], ["Si", 0.1645, 0.3343, 0.5902], ["Si", 0.3325, 0.6697, 0.5892], ["Si", 0.3378, 0.1683, 0.5894], ["Si", 0.4987, 0.5033, 0.5897], ["Si", 0.6673, 0.8352, 0.5876], ["Si", 0.5012, 0.0014, 0.5888], ["Si", 0.6692, 0.3366, 0.5897], ["Si", 0.8348, 0.6726, 0.5892], ["Si", 0.8323, 0.1667, 0.5894], ["C", 0.1666, 0.6691, 0.5754], ["C", 0.3329, 0.9992, 0.5765], ["C", 0.1704, 0.1699, 0.5768], ["C", 0.3316, 0.5009, 0.5762], ["C", 0.5002, 0.8357, 0.5754], ["C", 0.5022, 0.3368, 0.5765], ["C", 0.6659, 0.668, 0.5756], ["C", 0.8369, 0.0025, 0.5762], ["C", 0.6669, 0.1688, 0.5758], ["C", 0.8336, 0.5031, 0.576], ["C", 0.0025, 0.8384, 0.5764], ["C", 0.9986, 0.3349, 0.5765], ["Si", 0.1664, 0.6671, 0.5352], ["Si", 0.3328, 0.9992, 0.5355], ["Si", 0.1674, 0.1672, 0.5358], ["Si", 0.3328, 0.4998, 0.5356], ["Si", 0.4996, 0.8336, 0.5351], ["Si", 0.5004, 0.3341, 0.5356], ["Si", 0.6663, 0.6665, 0.5352], ["Si", 0.8345, 0.0005, 0.5354], ["Si", 0.6668, 0.1672, 0.5353], ["Si", 0.8331, 0.5002, 0.5354], ["Si", 0.0006, 0.8346, 0.5356], ["Si", 0.9996, 0.3336, 0.5356], ["C", 0.1667, 0.5, 0.5218], ["C", 0.3333, 0.8333, 0.5218], ["C", 0.1667, 1.0, 0.5218], ["C", 0.3333, 0.3333, 0.5218], ["C", 0.5, 0.6667, 0.5218], ["C", 0.5, 0.1667, 0.5218], ["C", 0.6667, 0.5, 0.5218], ["C", 0.8333, 0.8333, 0.5218], ["C", 0.6667, 1.0, 0.5218], ["C", 0.8333, 0.3333, 0.5218], ["C", 0.0, 0.6667, 0.5218], ["C", 0.0, 0.1667, 0.5218], ["Si", 0.1667, 0.5, 0.4811], ["Si", 0.3333, 0.8333, 0.4811], ["Si", 0.1667, 1.0, 0.4811], ["Si", 0.3333, 0.3333, 0.4811], ["Si", 0.5, 0.6667, 0.4811], ["Si", 0.5, 0.1667, 0.4811], ["Si", 0.6667, 0.5, 0.4811], ["Si", 0.8333, 0.8333, 0.4811], ["Si", 0.6667, 1.0, 0.4811], ["Si", 0.8333, 0.3333, 0.4811], ["Si", 0.0, 0.6667, 0.4811], ["Si", 0.0, 0.1667, 0.4811], ["C", 0.1667, 0.6667, 0.4675], ["C", 0.3333, 0.0, 0.4675], ["C", 0.1667, 0.1667, 0.4675], ["C", 0.3333, 0.5, 0.4675], ["C", 0.5, 0.8333, 0.4675], ["C", 0.5, 0.3333, 0.4675], ["C", 0.6667, 0.6667, 0.4675], ["C", 0.8333, 0.0, 0.4675], ["C", 0.6667, 0.1667, 0.4675], ["C", 0.8333, 0.5, 0.4675], ["C", 0.0, 0.8333, 0.4675], ["C", 0.0, 0.3333, 0.4675], ["Si", 0.1667, 0.6667, 0.4269], ["Si", 0.3333, 0.0, 0.4269], ["Si", 0.1667, 0.1667, 0.4269], ["Si", 0.3333, 0.5, 0.4269], ["Si", 0.5, 0.8333, 0.4269], ["Si", 0.5, 0.3333, 0.4269], ["Si", 0.6667, 0.6667, 0.4269], ["Si", 0.8333, 0.0, 0.4269], ["Si", 0.6667, 0.1667, 0.4269], ["Si", 0.8333, 0.5, 0.4269], ["Si", 0.0, 0.8333, 0.4269], ["Si", 0.0, 0.3333, 0.4269], ["C", 1.0, 0.5, 0.4135], ["C", 0.1667, 0.8333, 0.4135], ["C", 0.0, 0.0, 0.4135], ["C", 0.1667, 0.3333, 0.4135], ["C", 0.3333, 0.6667, 0.4135], ["C", 0.3333, 0.1667, 0.4135], ["C", 0.5, 0.5, 0.4135], ["C", 0.6667, 0.8333, 0.4135], ["C", 0.5, 1.0, 0.4135], ["C", 0.6667, 0.3333, 0.4135], ["C", 0.8333, 0.6667, 0.4135], ["C", 0.8333, 0.1667, 0.4135], ["Si", 1.0, 0.5, 0.3728], ["Si", 0.1667, 0.8333, 0.3728], ["Si", 0.0, 0.0, 0.3728], ["Si", 0.1667, 0.3333, 0.3728], ["Si", 0.3333, 0.6667, 0.3728], ["Si", 0.3333, 0.1667, 0.3728], ["Si", 0.5, 0.5, 0.3728], ["Si", 0.6667, 0.8333, 0.3728], ["Si", 0.5, 1.0, 0.3728], ["Si", 0.6667, 0.3333, 0.3728], ["Si", 0.8333, 0.6667, 0.3728], ["Si", 0.8333, 0.1667, 0.3728], ["C", 0.1667, 0.6667, 0.3592], ["C", 0.3333, 0.0, 0.3592], ["C", 0.1667, 0.1667, 0.3592], ["C", 0.3333, 0.5, 0.3592], ["C", 0.5, 0.8333, 0.3592], ["C", 0.5, 0.3333, 0.3592], ["C", 0.6667, 0.6667, 0.3592], ["C", 0.8333, 0.0, 0.3592], ["C", 0.6667, 0.1667, 0.3592], ["C", 0.8333, 0.5, 0.3592], ["C", 0.0, 0.8333, 0.3592], ["C", 0.0, 0.3333, 0.3592], ["H", 0.1667, 0.6667, 0.3362], ["H", 0.3333, 0.0, 0.3362], ["H", 0.1667, 0.1667, 0.3362], ["H", 0.3333, 0.5, 0.3362], ["H", 0.5, 0.8333, 0.3362], ["H", 0.5, 0.3333, 0.3362], ["H", 0.6667, 0.6667, 0.3362], ["H", 0.8333, 0.0, 0.3362], ["H", 0.6667, 0.1667, 0.3362], ["H", 0.8333, 0.5, 0.3362], ["H", 0.0, 0.8333, 0.3362], ["H", 0.0, 0.3333, 0.3362], ["Si", 0.9966, 0.4958, 0.0015], ["Si", 0.1631, 0.83, 0.0006], ["Si", 0.9978, 0.9968, 0.9997], ["Si", 0.1661, 0.3329, 0.001], ["Si", 0.3316, 0.6628, 0.0008], ["Si", 0.3334, 0.1646, 0.0006], ["Si", 0.4984, 0.4952, 0.9996], ["Si", 0.6593, 0.8248, 0.9983], ["Si", 0.4994, 0.9952, 0.9987], ["Si", 0.6649, 0.3358, 0.0005], ["Si", 0.8329, 0.6656, 0.0009], ["Si", 0.8368, 0.1635, 0.9978], ["C", 0.165, 0.6638, 0.0136], ["C", 0.3327, 0.9971, 0.0125], ["C", 0.1658, 0.1644, 0.0132], ["C", 0.3336, 0.4971, 0.0137], ["C", 0.498, 0.8309, 0.0135], ["C", 0.4972, 0.3305, 0.0144], ["C", 0.6644, 0.6623, 0.0129], ["C", 0.8288, 0.9939, 0.0122], ["C", 0.6677, 0.166, 0.011], ["C", 0.832, 0.4985, 0.0143], ["C", 0.999, 0.8331, 0.014], ["C", 0.9987, 0.3309, 0.0136], ["Si", 0.1666, 0.6663, 0.0543], ["Si", 0.3334, 0.9993, 0.0538], ["Si", 0.1665, 0.1662, 0.054], ["Si", 0.3337, 0.4994, 0.0542], ["Si", 0.5, 0.8332, 0.0539], ["Si", 0.4993, 0.3332, 0.0545], ["Si", 0.666, 0.6658, 0.0538], ["Si", 0.832, 0.9984, 0.0533], ["Si", 0.6673, 0.1663, 0.0531], ["Si", 0.8328, 0.4995, 0.0545], ["Si", 0.9997, 0.8337, 0.0543], ["Si", 0.9993, 0.3326, 0.0542], ["C", 0.1667, 0.5, 0.0676], ["C", 0.3333, 0.8333, 0.0676], ["C", 0.1667, 1.0, 0.0676], ["C", 0.3333, 0.3333, 0.0676], ["C", 0.5, 0.6667, 0.0676], ["C", 0.5, 0.1667, 0.0676], ["C", 0.6667, 0.5, 0.0676], ["C", 0.8333, 0.8333, 0.0676], ["C", 0.6667, 1.0, 0.0676], ["C", 0.8333, 0.3333, 0.0676], ["C", 0.0, 0.6667, 0.0676], ["C", 0.0, 0.1667, 0.0676], ["Si", 0.1667, 0.5, 0.1083], ["Si", 0.3333, 0.8333, 0.1083], ["Si", 0.1667, 1.0, 0.1083], ["Si", 0.3333, 0.3333, 0.1083], ["Si", 0.5, 0.6667, 0.1083], ["Si", 0.5, 0.1667, 0.1083], ["Si", 0.6667, 0.5, 0.1083], ["Si", 0.8333, 0.8333, 0.1083], ["Si", 0.6667, 1.0, 0.1083], ["Si", 0.8333, 0.3333, 0.1083], ["Si", 0.0, 0.6667, 0.1083], ["Si", 0.0, 0.1667, 0.1083], ["C", 0.1667, 0.6667, 0.1219], ["C", 0.3333, 0.0, 0.1219], ["C", 0.1667, 0.1667, 0.1219], ["C", 0.3333, 0.5, 0.1219], ["C", 0.5, 0.8333, 0.1219], ["C", 0.5, 0.3333, 0.1219], ["C", 0.6667, 0.6667, 0.1219], ["C", 0.8333, 0.0, 0.1219], ["C", 0.6667, 0.1667, 0.1219], ["C", 0.8333, 0.5, 0.1219], ["C", 0.0, 0.8333, 0.1219], ["C", 0.0, 0.3333, 0.1219], ["Si", 0.1667, 0.6667, 0.1625], ["Si", 0.3333, 0.0, 0.1625], ["Si", 0.1667, 0.1667, 0.1625], ["Si", 0.3333, 0.5, 0.1625], ["Si", 0.5, 0.8333, 0.1625], ["Si", 0.5, 0.3333, 0.1625], ["Si", 0.6667, 0.6667, 0.1625], ["Si", 0.8333, 0.0, 0.1625], ["Si", 0.6667, 0.1667, 0.1625], ["Si", 0.8333, 0.5, 0.1625], ["Si", 0.0, 0.8333, 0.1625], ["Si", 0.0, 0.3333, 0.1625], ["C", 1.0, 0.5, 0.1759], ["C", 0.1667, 0.8333, 0.1759], ["C", 0.0, 0.0, 0.1759], ["C", 0.1667, 0.3333, 0.1759], ["C", 0.3333, 0.6667, 0.1759], ["C", 0.3333, 0.1667, 0.1759], ["C", 0.5, 0.5, 0.1759], ["C", 0.6667, 0.8333, 0.1759], ["C", 0.5, 1.0, 0.1759], ["C", 0.6667, 0.3333, 0.1759], ["C", 0.8333, 0.6667, 0.1759], ["C", 0.8333, 0.1667, 0.1759], ["Si", 1.0, 0.5, 0.2166], ["Si", 0.1667, 0.8333, 0.2166], ["Si", 0.0, 0.0, 0.2166], ["Si", 0.1667, 0.3333, 0.2166], ["Si", 0.3333, 0.6667, 0.2166], ["Si", 0.3333, 0.1667, 0.2166], ["Si", 0.5, 0.5, 0.2166], ["Si", 0.6667, 0.8333, 0.2166], ["Si", 0.5, 1.0, 0.2166], ["Si", 0.6667, 0.3333, 0.2166], ["Si", 0.8333, 0.6667, 0.2166], ["Si", 0.8333, 0.1667, 0.2166], ["C", 0.1667, 0.6667, 0.2302], ["C", 0.3333, 0.0, 0.2302], ["C", 0.1667, 0.1667, 0.2302], ["C", 0.3333, 0.5, 0.2302], ["C", 0.5, 0.8333, 0.2302], ["C", 0.5, 0.3333, 0.2302], ["C", 0.6667, 0.6667, 0.2302], ["C", 0.8333, 0.0, 0.2302], ["C", 0.6667, 0.1667, 0.2302], ["C", 0.8333, 0.5, 0.2302], ["C", 0.0, 0.8333, 0.2302], ["C", 0.0, 0.3333, 0.2302], ["H", 0.1667, 0.6667, 0.2532], ["H", 0.3333, 0.0, 0.2532], ["H", 0.1667, 0.1667, 0.2532], ["H", 0.3333, 0.5, 0.2532], ["H", 0.5, 0.8333, 0.2532], ["H", 0.5, 0.3333, 0.2532], ["H", 0.6667, 0.6667, 0.2532], ["H", 0.8333, 0.0, 0.2532], ["H", 0.6667, 0.1667, 0.2532], ["H", 0.8333, 0.5, 0.2532], ["H", 0.0, 0.8333, 0.2532], ["H", 0.0, 0.3333, 0.2532], ["O", 0.1481, 0.5701, 0.7451], ["O", 0.1386, 0.8012, 0.6911], ["Ta", 0.1034, 0.4427, 0.7134], ["Ta", 0.2941, 0.9275, 0.7159], ["O", 0.3488, 0.0946, 0.7922], ["Ta", 0.7731, 0.6878, 0.8885], ["O", 0.4922, 0.4834, 0.963], ["O", 0.9623, 0.1985, 0.9057], ["O", 0.5093, 0.6764, 0.8092], ["O", 0.1386, 0.6723, 0.9181], ["O", 0.0944, 0.6748, 0.8025], ["Y", 0.4048, 0.3498, 0.7074], ["O", 0.9121, 0.8846, 0.8799], ["O", 0.8223, 0.1589, 0.6248], ["O", 0.8927, 0.4756, 0.7626], ["O", 0.3817, 0.8566, 0.8001], ["O", 0.5139, 0.0115, 0.6249], ["O", 0.6575, 0.1435, 0.6687], ["O", 0.6644, 0.8452, 0.6228], ["Ta", 0.8392, 0.0614, 0.8735], ["O", 0.8235, 0.0109, 0.6706], ["O", 0.8503, 0.6694, 0.966], ["O", 0.6885, 0.0152, 0.902], ["O", 0.4024, 0.8392, 0.7208], ["O", 0.8657, 0.1644, 0.9633], ["Ta", 0.0743, 0.1496, 0.6603], ["O", 0.3288, 0.672, 0.6237], ["Ta", 0.2276, 0.885, 0.7931], ["Ta", 0.0626, 0.5117, 0.7834], ["Y", 0.1937, 0.3609, 0.8823], ["O", 0.6075, 0.2761, 0.8395], ["O", 0.3497, 0.1753, 0.9647], ["O", 0.8365, 0.6827, 0.6236], ["Ta", 0.4647, 0.65, 0.9376], ["O", 0.9869, 0.5003, 0.9658], ["O", 0.37, 0.1209, 0.734], ["O", 0.8679, 0.62, 0.9113], ["Ta", 0.0713, 0.6807, 0.6567], ["Ta", 0.5152, 0.7265, 0.7125], ["O", 0.2705, 0.2822, 0.6688], ["O", 0.5524, 0.3345, 0.6746], ["O", 0.8961, 0.4042, 0.7077], ["Y", 0.8673, 0.3432, 0.6565], ["O", 0.6738, 0.5495, 0.8598], ["Ta", 0.2572, 0.75, 0.8848], ["Ta", 0.4944, 0.3535, 0.8594], ["O", 0.4983, 0.4056, 0.7982], ["O", 0.3026, 0.5092, 0.7037], ["Ta", 0.5267, 0.0003, 0.9227], ["O", 0.1566, 0.8182, 0.6257], ["Ta", 0.7273, 0.2308, 0.8176], ["O", 0.4968, 0.3647, 0.8997], ["O", 0.4968, 0.5093, 0.6252], ["O", 0.4693, 0.6302, 0.7509], ["Ta", 0.4622, 0.2548, 0.7692], ["Ta", 0.4938, 0.3097, 0.9402], ["Ta", 0.4058, 0.5116, 0.7832], ["O", 0.6388, 0.6908, 0.9115], ["Y", 0.3185, 0.5149, 0.6524], ["O", 0.3684, 0.9623, 0.902], ["Ta", 0.9992, 0.654, 0.9446], ["O", 0.3331, 0.6482, 0.966], ["O", 0.6009, 0.3651, 0.7348], ["O", 0.1879, 0.8658, 0.7542], ["O", 0.5556, 0.5915, 0.691], ["O", 0.0532, 0.2833, 0.7357], ["O", 0.6291, 0.795, 0.9639], ["O", 0.4214, 0.8323, 0.856], ["O", 0.8825, 0.5688, 0.6689], ["O", 0.4306, 0.7781, 0.9145], ["O", 0.3735, 0.0397, 0.6805], ["Ta", 0.125, 0.9943, 0.8576], ["O", 0.3666, 0.4107, 0.8499], ["O", 0.0429, 0.1282, 0.8577], ["O", 0.5217, 0.8151, 0.6742], ["O", 0.6704, 0.3338, 0.6258], ["O", 0.7391, 0.1504, 0.7369], ["O", 0.1919, 0.1936, 0.918], ["O", 0.4974, 0.9825, 0.9634], ["O", 0.3513, 0.3452, 0.7549], ["O", 0.6465, 0.2604, 0.7805], ["O", 0.8113, 0.1917, 0.8528], ["O", 0.1396, 0.826, 0.8696], ["O", 0.3149, 0.1439, 0.8604], ["O", 0.1448, 0.815, 0.9654], ["Ta", 0.0408, 0.1717, 0.9417], ["Y", 0.6782, 0.5573, 0.6548], ["O", 0.3616, 0.164, 0.6246], ["O", 0.3406, 0.4925, 0.9166], ["O", 0.1095, 0.9345, 0.8197], ["O", 0.7053, 0.9007, 0.8494], ["O", 0.1961, 0.566, 0.8711], ["Ta", 0.5353, 0.849, 0.8254], ["Ta", 0.4959, 0.1671, 0.6523], ["Ta", 0.6573, 0.9701, 0.6509], ["O", 0.6519, 0.3604, 0.9658], ["O", 0.0016, 0.5152, 0.6243], ["O", 0.1542, 0.3313, 0.6255], ["O", 0.0126, 0.2746, 0.6795], ["O", 0.0221, 0.0253, 0.6264], ["Ta", 0.7592, 0.3301, 0.7385], ["O", 0.5698, 0.1976, 0.9242], ["O", 0.6962, 0.8534, 0.7237], ["O", 0.0597, 0.0499, 0.6934], ["Y", 0.8814, 0.0726, 0.7164], ["O", 0.1326, 0.5564, 0.6727], ["O", 0.9225, 0.3542, 0.8069], ["O", 0.0059, 0.0063, 0.9639], ["O", 0.2181, 0.4686, 0.7926], ["O", 0.6548, 0.038, 0.808], ["O", 0.1614, 0.329, 0.9656]]}, "definitions": "The barrier for holes is the channel's valence edge less the insulator's, and that for electrons is the insulator's conduction edge less the channel's. By our own rule, the glass's valence edge passes over one filled level for every 20 anions, which in oxides usually puts it 0.2 to 0.7 eV under the highest, and with nitrogen can put it further. Its conduction edge passes over up to as many empty levels that are spread over fewer than ten atoms.", "run_times": ["r²SCAN and HSE06 on the channel's crystal (8 atoms): 8 s on 16 vCPUs (Intel Xeon).", "melt, quench and vibrations of the glass with PET-MAD, 6 runs (99 atoms): 1,159 to 2,492 s each on 4 vCPUs (AMD EPYC, Intel Xeon).", "r²SCAN relaxation of the glass in the DFT code, 6 runs (99 atoms): 208 to 518 s each on 16 vCPUs (AMD EPYC, Intel Xeon).", "levels of the glass in the DFT code, once with HSE06 and twice with dielectric-dependent PBE0, 6 runs (99 atoms): 199 to 825 s each on 16 vCPUs (AMD EPYC, Intel Xeon).", "melt and quench of the insulator on the channel with PET-MAD, 10 runs (279 atoms): 1,349 to 1,879 s each on 16 vCPUs (AMD EPYC).", "r²SCAN relaxation of the stack in the DFT code, 10 runs (375 atoms): 204 to 418 s each on 16 vCPUs (AMD EPYC, Intel Xeon)."]}